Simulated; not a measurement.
{"formula": "MgMn4O8", "space_group": "Pc", "property": "electric field gradients and quadrupole couplings", "method": {"name": "r²SCAN+U (U = 1.7 eV on Mn)", "program": "dft", "known_error": "In our tests on 74 crystals, none a known magnet or with a U, 83 quadrupole couplings lay typically 10% from the measured ones, but small ones can be far off, and in four salts with nearly degenerate d orbitals Fe's Mössbauer splittings were mostly 1.6 to 3 times too large."}, "notes": ["The gradients are for atoms at rest. Vzz is the tensor's principal value of largest size. A coupling is the size of eQVzz/h, for the isotope's tabulated quadrupole moment Q (Stone, IAEA, INDC(NDS)-0833, 2021). A site's number counts its element's sites in the structure's order.", "The remaining notes are on the crystal's structure and ground state.", "In our tests on oxides, the gap in r²SCAN with a U missed measured ones by 0.5 eV on average, and was about as often too wide as too narrow.", "r²SCAN+U can choose the wrong magnetic order, or give one to a crystal that really has none."], "caution": "Some of these results are doubtful; see the notes after them.", "values": {"sites": {"Mg": {"Vzz_1e21_V_per_m2": -0.92, "asymmetry": 0.11, "isotope": "25Mg", "quadrupole_coupling_size_MHz": 4.44, "highest_NQR_line_MHz": 1.33}, "Mn1": {"Vzz_1e21_V_per_m2": 4.31, "asymmetry": 0.85, "isotope": "55Mn", "quadrupole_coupling_size_MHz": 34.4, "highest_NQR_line_MHz": 9.31}, "Mn2": {"Vzz_1e21_V_per_m2": -2.1, "asymmetry": 0.19, "isotope": "55Mn", "quadrupole_coupling_size_MHz": 16.7, "highest_NQR_line_MHz": 4.98}, "Mn3": {"Vzz_1e21_V_per_m2": -1.97, "asymmetry": 0.37, "isotope": "55Mn", "quadrupole_coupling_size_MHz": 15.7, "highest_NQR_line_MHz": 4.59}, "Mn4": {"Vzz_1e21_V_per_m2": -3.96, "asymmetry": 0.95, "isotope": "55Mn", "quadrupole_coupling_size_MHz": 31.6, "highest_NQR_line_MHz": 8.41}, "O1": {"Vzz_1e21_V_per_m2": -4.49, "asymmetry": 0.87, "isotope": "17O", "quadrupole_coupling_size_MHz": 2.78, "highest_NQR_line_MHz": 0.75}, "O2": {"Vzz_1e21_V_per_m2": -5.0, "asymmetry": 0.46, "isotope": "17O", "quadrupole_coupling_size_MHz": 3.09, "highest_NQR_line_MHz": 0.893}, "O3": {"Vzz_1e21_V_per_m2": -4.52, "asymmetry": 0.8, "isotope": "17O", "quadrupole_coupling_size_MHz": 2.8, "highest_NQR_line_MHz": 0.765}, "O4": {"Vzz_1e21_V_per_m2": -6.91, "asymmetry": 0.49, "isotope": "17O", "quadrupole_coupling_size_MHz": 4.28, "highest_NQR_line_MHz": 1.23}, "O5": {"Vzz_1e21_V_per_m2": -4.7, "asymmetry": 0.7, "isotope": "17O", "quadrupole_coupling_size_MHz": 2.91, "highest_NQR_line_MHz": 0.808}, "O6": {"Vzz_1e21_V_per_m2": -7.7, "asymmetry": 0.4, "isotope": "17O", "quadrupole_coupling_size_MHz": 4.77, "highest_NQR_line_MHz": 1.39}, "O7": {"Vzz_1e21_V_per_m2": -2.56, "asymmetry": 0.77, "isotope": "17O", "quadrupole_coupling_size_MHz": 1.59, "highest_NQR_line_MHz": 0.436}, "O8": {"Vzz_1e21_V_per_m2": -2.27, "asymmetry": 0.89, "isotope": "17O", "quadrupole_coupling_size_MHz": 1.4, "highest_NQR_line_MHz": 0.378}}}, "structure": {"cell": {"a": 5.952, "b": 5.969, "c": 9.996, "beta": 126.25}, "sites": [["Mg", "2a", 0, 0.2465, 0], ["Mn", "2a", 0.1433, 0.244, 0.3782], ["Mn", "2a", 0.6355, 0.0067, 0.1176], ["Mn", "2a", 0.6363, 0.2344, 0.3779], ["Mn", "2a", 0.6335, 0.4865, 0.6274], ["O", "2a", 0.4109, 0.4445, 0.39], ["O", "2a", 0.4128, 0.2291, 0.1361], ["O", "2a", 0.4198, 0.23, 0.6122], ["O", "2a", 0.4334, 0.0071, 0.3902], ["O", "2a", 0.8483, 0.4769, 0.3656], ["O", "2a", 0.8538, 0.2083, 0.6079], ["O", "2a", 0.8646, 0.2581, 0.1386], ["O", "2a", 0.8724, 0.0269, 0.3602]], "relaxed_in": "r²SCAN+U (U = 1.7 eV on Mn)", "starting_structure": "a calculated one from the Alexandria database"}, "ground_state": {"method": "r²SCAN+U", "program": "dft", "energy_above_hull_meV_per_atom": 61, "magnetic_order": "ferrimagnetic", "kind_of_order_is_decided_in_this_method": false}, "notes_on_the_results": {"notes": ["By Löwdin's projections, Mn1's d orbitals hold 5.05 electrons, and dxy + dx²−y² − (dxz + dyz)/2 − dz² is +0.25, with z along the axis of Vzz; Mn2's d orbitals hold 4.99 electrons, and dxy + dx²−y² − (dxz + dyz)/2 − dz² is 0.00, with z along the axis of Vzz; Mn4's d orbitals hold 5.04 electrons, and dxy + dx²−y² − (dxz + dyz)/2 − dz² is −0.29, with z along the axis of Vzz. These counts move charge from anions to cations, so they compare only between sites with like neighbours, and to about 0.03 electron. A positive imbalance makes Vzz more positive, but uneven p orbitals, which aren't counted, often outweigh it.", "The gradients are those of the magnetic state, whose order, uneven filling of the orbitals or slight distortion can give a site a gradient or an asymmetry that the structure's symmetry forbids. Where it makes a site's atoms differ, the largest is given. Vzz runs from −2.10 to −1.86 at Mn2, from −1.97 to −1.83 at Mn3, from −0.92 to −0.86 at Mg, from −4.49 to −4.32 at O1, from −5.00 to −4.46 at O2, from −6.91 to −6.46 at O4, from −4.70 to −4.45 at O5, from −7.70 to −6.39 at O6 and from −2.27 to −2.20 at O8. An NQR line leaves out the hyperfine field of that order, which would split it.", "Where the asymmetry is near 1, Vzz's sign and axis say little.", "The remaining notes are on the crystal's structure and ground state.", "Another structure of this formula, one from the Materials Project in space group R-3m, lies 10 meV per atom below the crystal.", "The magnetic order is undecided, since the lowest states are too close to rank with confidence.", "The gap depends on the order: in r²SCAN+U and on the same k-points, another state, with opposed spins and no net moment, has a gap that is 0.39 eV wider.", "In its magnetic order, a distortion shifts atoms by up to 0.01 Å, which is averaged out in the structure that is given.", "The electrons with a U may settle in several states, and this is the lowest that a search found in this cell."]}, "run_times": {"this_property": ["r²SCAN+U single point with electric field gradients (26 atoms, 160 k-points, spin-polarised): 2.7 min on 16 vCPUs (AMD EPYC).", "r²SCAN+U single point (26 atoms, 160 k-points, spin-polarised): 3.1 min on 16 vCPUs (AMD EPYC).", "Together these used 92 vCPU-minutes."]}}